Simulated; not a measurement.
{"material": "amorphous B₃₉Zn₃₉Si₂₂ oxide", "family": "silicate glasses and oxynitrides", "design": {"base": "B", "second": "Si", "second_percent": 22, "third": "Zn", "third_percent": 39, "fourth": null, "fourth_percent": 0, "nitrogen": 0}, "nominal_atomic_percent": {"B": 16.15, "O": 58.59, "Si": 9.11, "Zn": 16.15}, "method": "One cell of this glass, which learned potentials quenched from the melt and DFT then relaxed. One cell's values scatter about the glass's. Springs kept the hot anions from pairing. So fast a quench leaves more disorder than a real glass has, and the composition may really crystallise or unmix. VASP then calculated the cells in r²SCAN+rVV10 at one k-point, without spin. A cell counts as relaxed if no force is over 0.15 eV/Å. A learned potential proposes how the ions follow a strain or a field, and directions in which it slides are pinned. That can leave one cell's modulus a fifth too high. The moduli are Voigt's averages, an upper bound. Neighbours are counted within 1.32 times the cation's usual distance to its three nearest anions, and their means are over the cations. The mean bond length averages each kind of bond's median. The formation energy is from the elements' crystals and molecules, whose runs had their own cutoff and k-meshes, with no correction. The electrons' responses are plain r²SCAN's. The spectrum is of independent electrons on a finer mesh, with the empty bands raised by HSE06's shift. Tauc's line is fitted where α is 30,000 to 200,000 per cm, and no gap is given where it ends well below the cells' lowest transitions. The index is at 633 nm, from ε∞ in a finite field, with that spectrum's dispersion.", "check_against_measurements": {"summary": "Against measurements on dense films and bulk glasses of oxides and oxynitrides, this method's mean error, and its root-mean-square error in a change, were: density 1% low and 5% (45 cases); Young's modulus 18% low and 21% (29 cases); index 1% high and 3% (34 cases); dielectric constant κ 3% low and 37% (76 cases); Tauc gap 13% low and 23% (31 cases, and 1 with no value). Over amorphous materials of all sorts, they were 1% high and 2% for 50 bond lengths, and 1% high and 13% for 53 coordination numbers. No formation energy or thermal conductivity was compared.", "properties": {"density": {"bar": "met", "least_change_taken_as_resolved": "12%"}, "Young's modulus": {"bar": "missed, with an error in a change of 21% (23% among films), against a bar of 11% and 64% for predicting no change", "least_change_taken_as_resolved": "26%"}, "refractive index": {"bar": "missed, with an error in a change of 4.1% among films, against a bar of 3.5% and 19% for predicting no change", "least_change_taken_as_resolved": "7%"}, "dielectric constant κ": {"bar": "missed, with an error in a change of 37% (45% among films), against a bar of 15% and 90% for predicting no change", "least_change_taken_as_resolved": "57%"}, "Tauc gap": {"bar": "missed, with an error in a change of 23%, against a bar of 9% and 39% for predicting no change", "least_change_taken_as_resolved": "26%"}, "mean bond length": {"bar": "missed, with an error in a change of 2.7% among films, against a bar of 2% and 22% for predicting no change", "least_change_taken_as_resolved": "4%"}, "mean coordination number": {"bar": "missed, with an error in a change of 13% (15% among films), against a bar of 10% and 69% for predicting no change", "least_change_taken_as_resolved": "17%"}}}, "atoms_in_the_cell": {"B": 16, "O": 58, "Si": 9, "Zn": 16}, "density_g_per_cm3": 3.38, "youngs_modulus_gpa": 57.276, "mean_coordination": 3.756, "mean_bond_length_angstrom": 1.693, "formation_energy_ev_per_atom": -2.328, "bulk_modulus_gpa": 57.173, "shear_modulus_gpa": 21.484, "failures": [], "structure_from_the_learned_potential": {"cubic_cell_side_angstrom": 10.575, "positions_angstrom": {"B": [[2.147, 9.202, 5.39], [1.612, 3.572, 0.441], [9.692, 5.692, 8.618], [8.412, 9.588, 7.157], [9.757, 4.313, 0.165], [4.415, 9.056, 5.655], [8.122, 9.24, 3.234], [7.099, 2.712, 4.753], [1.569, 9.821, 7.842], [9.61, 4.889, 2.534], [5.374, 8.736, 9.757], [10.515, 2.01, 0.192], [1.664, 6.969, 4.204], [5.322, 2.802, 8.798], [10.168, 2.76, 6.04], [3.236, 2.839, 4.835]], "O": [[2.855, 5.965, 7.784], [3.257, 3.388, 6.075], [5.067, 2.438, 10.273], [7.964, 8.328, 2.186], [5.316, 10.067, 9.516], [7.408, 4.008, 5.01], [1.057, 10.027, 4.848], [1.592, 7.514, 2.954], [10.145, 1.608, 5.254], [4.566, 4.056, 8.483], [1.693, 7.769, 5.322], [3.421, 9.379, 4.652], [7.527, 10.508, 0.655], [1.198, 8.534, 0.628], [0.674, 0.334, 7.234], [6.263, 5.937, 3.398], [4.992, 0.691, 2.22], [4.262, 2.04, 4.405], [0.326, 6.252, 8.851], [1.676, 5.638, 4.436], [6.678, 2.268, 3.518], [4.533, 7.823, 9.252], [3.785, 8.351, 1.716], [6.716, 2.973, 8.658], [9.731, 2.732, 7.333], [0.111, 3.897, 5.511], [10.486, 0.819, 10.068], [2.197, 3.094, 3.995], [7.211, 1.792, 5.745], [0.169, 4.16, 2.825], [9.223, 9.708, 6.053], [6.496, 6.149, 7.919], [7.557, 6.607, 5.467], [5.458, 5.022, 0.212], [2.035, 3.111, 8.408], [8.154, 0.107, 7.939], [9.066, 6.049, 7.457], [4.77, 7.745, 5.797], [9.214, 9.992, 3.376], [8.968, 5.515, 3.567], [5.08, 10.07, 6.288], [4.718, 3.343, 2.14], [8.876, 8.606, 10.217], [1.921, 0.079, 2.035], [9.171, 4.992, 1.273], [1.209, 2.293, 0.677], [2.346, 10.462, 8.891], [0.753, 8.711, 8.151], [7.776, 8.403, 7.399], [4.516, 1.898, 7.923], [0.678, 4.51, 0.102], [2.718, 6.383, 0.628], [7.007, 9.277, 4.085], [2.514, 9.454, 6.764], [2.937, 3.899, 0.359], [9.49, 2.87, 0.158], [6.281, 8.205, 0.153], [9.046, 4.88, 9.523]], "Si": [[3.435, 3.192, 7.668], [4.544, 3.729, 0.587], [2.309, 7.692, 1.464], [1.016, 4.191, 4.198], [7.7, 6.807, 7.073], [10.494, 0.123, 5.808], [7.686, 8.869, 0.697], [7.512, 5.462, 4.263], [5.136, 2.079, 3.033]], "Zn": [[3.571, 10.011, 2.742], [0.399, 10.005, 2.822], [4.601, 6.677, 7.619], [4.139, 10.548, 8.016], [5.984, 7.587, 4.261], [4.679, 6.792, 0.498], [0.657, 1.871, 8.364], [1.507, 7.157, 7.252], [2.147, 5.577, 9.512], [1.816, 10.438, 0.144], [8.783, 0.018, 9.731], [6.905, 4.821, 9.33], [0.051, 7.99, 9.784], [5.765, 0.701, 0.4], [7.919, 2.074, 7.538], [6.604, 0.084, 5.297]]}}, "structure_relaxed_by_dft": {"cubic_cell_side_angstrom": 10.564, "positions_angstrom": {"B": [[2.14, 9.22, 5.383], [1.609, 3.571, 0.464], [9.684, 5.684, 8.59], [8.397, 9.58, 7.155], [9.736, 4.305, 0.158], [4.421, 9.043, 5.651], [8.113, 9.207, 3.213], [7.113, 2.696, 4.758], [1.552, 9.837, 7.839], [9.595, 4.892, 2.535], [5.346, 8.719, 9.727], [10.495, 1.993, 0.211], [1.673, 6.977, 4.207], [5.322, 2.798, 8.803], [10.157, 2.788, 6.04], [3.262, 2.844, 4.836]], "O": [[2.847, 5.937, 7.741], [3.258, 3.39, 6.079], [5.061, 2.434, 10.276], [7.944, 8.283, 2.171], [5.293, 10.055, 9.501], [7.407, 3.997, 5.019], [1.051, 10.046, 4.833], [1.592, 7.523, 2.958], [10.108, 1.636, 5.247], [4.57, 4.07, 8.49], [1.673, 7.783, 5.324], [3.422, 9.381, 4.651], [7.514, 10.457, 0.649], [1.172, 8.541, 0.653], [0.648, 0.357, 7.223], [6.22, 5.894, 3.402], [5.001, 0.685, 2.224], [4.295, 2.046, 4.417], [0.332, 6.246, 8.825], [1.727, 5.644, 4.427], [6.706, 2.255, 3.512], [4.498, 7.81, 9.22], [3.782, 8.33, 1.712], [6.716, 2.966, 8.667], [9.725, 2.765, 7.339], [0.149, 3.911, 5.512], [10.467, 0.793, 10.091], [2.228, 3.105, 3.985], [7.212, 1.775, 5.752], [0.184, 4.187, 2.828], [9.195, 9.714, 6.037], [6.492, 6.138, 7.909], [7.536, 6.602, 5.452], [5.466, 5.019, 0.232], [2.036, 3.145, 8.425], [8.142, 0.112, 7.94], [9.059, 6.039, 7.428], [4.76, 7.725, 5.773], [9.216, 9.948, 3.356], [8.946, 5.513, 3.567], [5.097, 10.049, 6.284], [4.733, 3.339, 2.158], [8.849, 8.539, 10.179], [1.944, 0.088, 2.041], [9.142, 4.972, 1.274], [1.199, 2.287, 0.696], [2.323, 10.486, 8.888], [0.738, 8.717, 8.136], [7.76, 8.393, 7.383], [4.501, 1.904, 7.923], [0.669, 4.499, 0.099], [2.688, 6.379, 0.601], [6.987, 9.259, 4.056], [2.505, 9.487, 6.757], [2.939, 3.892, 0.393], [9.472, 2.86, 0.141], [6.251, 8.171, 0.137], [9.032, 4.882, 9.507]], "Si": [[3.437, 3.213, 7.67], [4.545, 3.729, 0.608], [2.294, 7.681, 1.462], [1.05, 4.205, 4.195], [7.69, 6.801, 7.054], [10.462, 0.145, 5.784], [7.666, 8.814, 0.678], [7.489, 5.447, 4.261], [5.161, 2.071, 3.04]], "Zn": [[3.587, 9.994, 2.754], [0.408, 9.982, 2.793], [4.596, 6.645, 7.601], [4.125, 10.541, 7.99], [5.958, 7.577, 4.219], [4.667, 6.78, 0.498], [0.669, 1.889, 8.369], [1.505, 7.156, 7.242], [2.142, 5.537, 9.475], [1.815, 10.437, 0.155], [8.783, 10.55, 9.719], [6.905, 4.822, 9.329], [0.062, 7.975, 9.777], [5.759, 0.694, 0.395], [7.92, 2.081, 7.541], [6.629, 0.061, 5.299]]}}, "run_times": ["melt and quench on the learned potential PET-MAD-S 1.6 (with VASP's single points, to correct its pressure), 6 runs (99 atoms): 2,155 to 3,514 s each on 16 vCPUs (AMD EPYC, Intel Xeon).", "r²SCAN+rVV10 relaxation in VASP, 6 runs (99 atoms): 839 to 2,792 s each on 16 vCPUs (AMD EPYC, Intel Xeon).", "r²SCAN response to a field in VASP, 4 runs (99 atoms): 1,275 to 1,949 s each on 16 vCPUs (AMD EPYC).", "r²SCAN+rVV10 force constants in VASP, 4 runs (99 atoms): 1,138 to 1,281 s each on 16 vCPUs (AMD EPYC).", "r²SCAN+rVV10 elastic constants in VASP, 6 runs (99 atoms): 1,681 to 2,446 s each on 16 vCPUs (AMD EPYC, Intel Xeon).", "HSE06 levels in VASP, 4 runs (99 atoms): 110 to 217 s each on 16 vCPUs (AMD EPYC, Intel Xeon).", "r²SCAN optical spectrum in VASP, 4 runs (99 atoms): 1,044 to 1,698 s each on 16 vCPUs (AMD EPYC)."]}